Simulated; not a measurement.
{"formula": "LaZn3As3", "space_group": "Pnma", "property": "self-trapping of a carrier as a small polaron", "of": {"carrier": "hole"}, "method": {"name": "r²SCAN supercell at one k-point, searched from several distortions in PBEsol, with the carrier's self-interaction avoided by taking its energy from an orbital of the distorted, neutral cell and its forces from a run with a twentieth of it", "program": "VASP 6.6.1, with our DFT code for the permittivities", "known_error": "In 34 cases in oxides and halides, of which only three were free holes, it agreed with measurement on whether a carrier traps itself."}, "notes": ["Only a few of the crystal's bonds and sites were distorted, so a trap elsewhere isn't ruled out."], "caution": "Some of these results are doubtful; see the notes after them.", "structure": {"cell": {"a": 12.613, "b": 4.1, "c": 11.563}, "sites": [["La", "4c", 0.1622, 0.25, 0.0602], ["Zn", "4c", 0.0511, 0.25, 0.7655], ["Zn", "4c", 0.2211, 0.25, 0.3485], ["Zn", "4c", 0.4339, 0.25, 0.9643], ["As", "4c", 0.138, 0.25, 0.5664], ["As", "4c", 0.3543, 0.25, 0.7634], ["As", "4c", 0.4139, 0.25, 0.382]], "relaxed_in": "r²SCAN", "starting_structure": "a measured one from the Crystallography Open Database"}, "values": {"trapping_energy_eV": 0.0}, "ground_state": {"method": "r²SCAN", "program": "our DFT code", "energy_above_hull_meV_per_atom": 0, "magnetic_order": "none"}, "notes_on_the_results": {"notes": ["The supercell has 84 atoms, and its images lie 11.6 Å apart. In that cell, at one mean-value k-point, away from Γ, VASP relaxed three starting distortions with PBEsol, in which none bound the hole, and then the likeliest of them with r²SCAN. In r²SCAN, at that k-point, the undistorted cell's highest filled orbital is 64% on As, 20% on Zn and 16% on La, counting only what lies within spheres about the atoms.", "No self-trapped hole was found. From the likeliest starting structure it spread too far to count as localised in both functionals, even when the forces that it exerts on the atoms were artificially increased. So the trapping energy is given as 0. A large polaron, wider than the cell, isn't ruled out.", "A starting distortion around a single atom was calculated for As, and for no other element. The valence-band top is mixed with Zn's 3d levels, which r²SCAN puts too high. That favours a free hole, so a hole that would trap itself may have been missed.", "Another form of this crystal is 3 meV per atom lower, so this one may be unstable to a distortion that this supercell can't hold.", "The remaining notes are on the crystal's structure and ground state.", "In r²SCAN, a gap as narrow as this crystal's is often half the real one, or less."]}, "run_times": {"this_property": ["Our DFT code, r²SCAN single point (28 atoms, 20 k-points): 16 s on 4 vCPUs (Intel Xeon 6975P-C).", "Our DFT code, r²SCAN DFPT permittivity and Born charges with their ground state (28 atoms, 12 k-points): 12 min on 16 vCPUs (Intel Xeon).", "Our DFT code, r²SCAN DFPT Γ-point phonons with their ground state (28 atoms, 12 k-points): 39 min on 16 vCPUs (Intel Xeon)."]}}